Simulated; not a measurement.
{"formula": "SrPd4Bi12", "space_group": "Im-3", "property": "optical response and colour of a metal", "method": {"name": "r²SCAN+rVV10", "program": "dft", "known_error": "In our tests on 21 metals, its reflectance near 633 nm missed the measured one by 4 percentage points in the median, but by 19 to 28 in copper, TiN and AuAl₂, and in an earlier test by 38 in VN."}, "notes": ["The spectrum is that of independent particles, without local fields or spin–orbit coupling. The free electrons' damping isn't calculated, but taken as 0.1 eV. The transitions between bands are smeared by 0.1 eV, and their lifetimes, which would smooth peaks and dips, are left out.", "A reflectance is a flat surface's at normal incidence, and the colour is that of its mirror reflection in daylight. They and ε are means over polarisations. The film is free-standing and has that mean ε, and the sunlight is AM1.5G. The sphere is far smaller than the wavelength, and a value for a range is a mean over photon energy. The dip is the lowest clear local minimum from 390 to 750 nm, and its place is only rough.", "The lowest plasmon is taken as the first energy at which ε₁ rises through zero with an ε₂ under 2, or under 5 if that zero is sharp. The strongest peak of energy loss can lie far higher. Over 8 eV ε₁ often grazes zero, so the plasmon can be many eV wide, and another zero could have counted. Its energy hasn't been tested against measurement."], "values": {"unscreened_plasma_energy_of_free_electrons_eV": 3.67, "lowest_plasmon_eV": 12.78, "interband_onset_eV": null, "reflectance_percent": {"450 nm": 59, "550 nm": 62, "633 nm": 66, "650 nm": 66}, "permittivity_at_633_nm": {"ε1": -10, "ε2": 22}, "dip_in_reflectance": {"wavelength_nm": 390, "reflectance_percent": 55}, "interband_ε2": {"0.5 eV": 106, "0.75 eV": 56, "1 eV": 40, "1.25 eV": 38, "1.5 eV": 37, "2 eV": 21, "3 eV": 13, "5 eV": 4.9}, "plasmonic_quality_−ε1/ε2_at_633_nm": 0.47, "colour_CIELAB": {"L*": 83, "a*": 2, "b*": 3, "C*": 4}, "sunlight_absorbed_by_an_opaque_piece_percent": 34, "daylight_through_a_10_nm_film_percent": 22, "absorption_of_a_small_sphere_in_water_um2_per_um3": {"400 to 700 nm": 15, "700 to 1350 nm": 3.8}, "mean_interband_ε2_from_800_to_2500_nm": 50}, "structure": {"cell": {"a": 9.9}, "sites": [["Sr", "2a", 0, 0, 0], ["Pd", "8c", 0.25, 0.25, 0.25], ["Bi", "24g", 0, 0.1592, 0.3394]], "relaxed_in": "r²SCAN+rVV10", "starting_structure": "a calculated one from the Alexandria database"}, "ground_state": {"method": "r²SCAN+rVV10", "program": "dft", "energy_above_hull_meV_per_atom": 17, "magnetic_order": "none"}, "notes_on_the_results": {"notes": ["With the transitions between bands, the lowest plasmon lies at 12.78 eV, where the mean ε₁ rises through zero and ε₂, with the free electrons' part, is 1.0.", "The mean ε₂ of the transitions between bands is already over 1 at 0.3 eV, the lowest energy that is looked at, so no onset is given. A clear window, in which it stays under 1 just above the plasmon, is looked for only where the plasmon lies under 5 eV.", "The absorption of a small sphere of it in water has no strong, clear peak between 0.5 and 5 eV, but rises to 107 μm² per μm³ by 5 eV. The sphere's plasmon needs ε₁ near −3.5 and a small ε₂."]}, "run_times": {"this_property": ["r²SCAN+rVV10 single point with independent-particle optics (17 atoms, 5×5×5 k-mesh, 290 bands, k·p interpolation between the k-points): 2.5 min on 4 vCPUs (Intel Xeon)."]}}